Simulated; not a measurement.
{"defect": "a dangling bond on Si, backed by two N and one O", "passivant": "O", "place": "1.9 Å into the amorphous Si₄O₅N₂ from interface 1, Si(001) under Si₄O₅N₂", "stack": "Si₄O₅N₂ on Si(001)", "series": ["one dangling bond's passivants (at H150, a dangling bond on Si, backed by two N and one O) in a stack of Si₄O₅N₂ on Si(001), by the passivant", "O on the dangling bonds in a stack of Si₄O₅N₂ on Si(001)"], "model": "The clean cell has 236 atoms and is 11.5 × 11.5 Å in the plane. It repeats 18 Å of Si and 11 Å of amorphous Si₄O₅N₂, with no vacuum. In the plane the Si has r²SCAN's lattice constant (a = 5.444 Å). The film is one small, fully bonded network of about 2.4 g/cm³, which stands in for the glass. The channel's atoms with one, two and three bonds to O or N number 4, 4 and 1 at interface 1, and 4, 5 and 3 at interface 2. The cell is one of 48 networks that were annealed by switching bonds under a model of springs, with six H atoms on chosen sorts of site. The learned potential PET-MAD relaxed the lowest, and r²SCAN chose among eight for a low energy, a clean gap, a small field in the channel and a usual density. The cell was aged until 47 anneals and pushes with PET-MAD proposed nothing that r²SCAN put 0.01 eV lower. r²SCAN then relaxed its atoms and its period. A real interface has many local structures, and this is only one.", "method": "Plane-wave PAW DFT in our DFT code, with waves that fade out about a cutoff of 510 eV and end at 561, the one k-point (¼, ¼, ¼) and 0.01 eV of Gaussian smearing. The meta-GGA r²SCAN and the screened hybrid HSE06 each relaxed all the atoms, at a fixed lattice. The learned potential PET-MAD, which knows no charge, relaxed 12 starts of the bare defect and 42 with the passivant, and proposed their forms. Rough neutral single points, and then the relaxed states' orbitals, suggested which charges could be stable with the Fermi level between about -1.6 and 2.7 eV on HSE06's scale below. No charge past ±4 was tried, nor past ±2 in a cell that differs from the clean one only by an O atom or an added H. r²SCAN relaxed the likeliest forms, and any that were built by rule, with the charge +1, 0 or −1 when bare and 0 or −1 with the passivant. In each charge that the passivated one held, it also relaxed any new form among the lowest two that another learned potential found from those forms and 32 or more distortions. For the passivated defect that search had two rounds, whose starts and forms are counted together, repeats included. The second had more and other distortions, and handed up to twice as many forms to r²SCAN. HSE06 relaxed the lowest of them, and further starts. Each charge's lowest state was then solved again with a free spin and a search for lower electronic states. A charge counts only if it stays at the defect, and its periodic images are removed by this study's own solution of Komsa and Pasquarello's model for layered dielectrics. The single points are only of the charges that HSE06 holds. So small a cell can't show a shallow level. A layer's band edges are calculated apart, in the same functional on a k-mesh, and lined up by the potential at its inner atoms. They are the bulk material's, and lack a thin layer's confinement, though a monolayer's are those of the lone sheet. A crystal's have r²SCAN's shift from spin–orbit coupling, which nothing else has, and a glass's lie in the tails of its bands. No energy has vibrations or temperature.", "known_errors": "Against 10 measured activation energies of H₂'s reaction with dangling bonds and of the H's loss, with zero-point terms, HSE06 was 0.35 eV off on average (16% of their size). That missed our marks, but beat predicting no change between like cases. The others' mean misses were: HISS 0.36 eV (17%), r²SCAN 0.39 eV (18%). At the Si and Ge of a channel, its barriers counted from H₂ in the gas were on average 0.33 eV too low (21%), and its energies to free an H atom 0.48 eV too high (18%). Some of the measured barriers count from H₂ dissolved in the oxide, which could move that first error by 0.1 eV (6%) either way. Those are all in Si, SiGe, SiC or SiO₂, and no other material's, passivant's or step's energy was checked. r²SCAN's anharmonic X–H stretches were on average 2.6% from 12 measured ones, some of them on free surfaces. That failed our check, as it did no better between like cases than predicting no change. Against 10 measured levels of dangling bonds at Si and SiC under SiO₂, HSE06 was 0.58 eV off on average (28% of the gap). That failed our check, as it did no better between like cases than predicting no change. On Si its +1/0 levels were on average 0.31 eV too low (28%), and its 0/−1 levels 0.13 eV too high (12%). On SiC those of a C adatom over a second-layer C, which may not be the measured centre, were 2.01 eV too high (62%). Against 46 measured levels of main-group defects in bulk crystals, placed in the middle of such stacks' channels, HSE06 gave a value for 43, and was 0.13 eV off on average (7% of the gap). That missed our marks, but beat predicting no change between like cases. Against 24 measured levels of transition metals placed likewise, HSE06 was 0.18 eV off on average (13% of the gap). That passed our check. Against 9 measured levels in insulators, which are less surely assigned, HSE06 gave a value for 7, and was 0.54 eV off on average (8% of the insulator's calculated gap), mostly too low. That missed our marks, but beat predicting no change between like cases. Against 36 measured valence offsets at insulators, HSE06 was 0.73 eV off on average (36% of their size), mostly too low. That missed our marks, but beat predicting no change between like cases. HSE06's isotropic hyperfine couplings were a median of 22% from 9 measured ones. That missed our marks, but beat predicting no change between like cases. A 4×4 k-mesh moved r²SCAN's formation energies of seven defects by up to 0.03 eV (about 1%) in a stack on Si that is 12 Å wide, and a Si vacancy's by 0.18 eV (about 5%) in one of 11 Å. The search for forms had one round unless the method says two, and it can miss a lower one, above all in a glass. After one round, a harder search put some charge over 0.1 eV lower in r²SCAN in 18 of 70 random defects, by 0.55 eV on average (19% of those formation energies) and up to 1.3. After two, a third round did so in 8 of 50 others, by 0.47 eV on average (23% of those formation energies) and up to 1.0. A state with fewer than two unpaired electrons had our DFT code's light search for lower electronic states, and its standard one lowered none of 180 such states. In 139 defects, VASP's r²SCAN levels on the same structures differed by 0.02 eV on average (0.8% of the first layer's HSE06 gap). In 73 cases drawn at random, a wider search from another seed found a passivated form over 0.1 eV lower in r²SCAN for 21, by up to 3.44 eV (74% of its binding energy). In 69 cases, VASP's r²SCAN binding energy on the same structures differed by 0.03 eV on average (0.5%).", "notes": ["The stack was built round an H atom at this site, so a larger passivant may have less room than one that was there as the insulator grew.", "In each charge the search preferred forms in which the passivant stays as a cap on that atom. One with other bonds can be lower.", "In HSE06 the passivant isn't only a cap, as it also bonds to other atoms: in charge −1, Si161. Such a charge's energies aren't those of one bond.", "Bare: The defect may have further levels in its own layer's wider gap, since a charge whose orbital lies in the bands of Si can't be kept on it here.", "Bare: At a level outside the gap of Si, one of the two charges would in time give its carrier to those bands. It stays at the defect here, since this thin cell's gap is wider or its own atoms hold it.", "With the passivant: Other charges were tried only in r²SCAN, which gave none that HSE06 took up. This cell can't show a shallow level.", "With the passivant: The defect may have further levels in its own layer's wider gap, since a charge whose orbital lies in the bands of Si can't be kept on it here."], "conventions": "Edges, levels and orbitals count from each functional's own valence edge of Si, where that layer comes nearest to the bare defect. A built-in field makes that edge vary with depth, which moves any energy that changes the charge. A binding energy is what it takes to remove the passivant, and a reaction energy is negative where passivation gives energy off. An energy at an edge or at mid-gap has the Fermi level there in Si, and each defect in its lowest held charge. Atoms keep their numbers in the clean stack, added ones follow those, and z runs across the layers. Each near atom is at its periodic image nearest the defect, so a bond may cross the cell's edge. An IAO charge is an atom's charge in our DFT code's intrinsic atomic orbitals.", "band_edges_eV": {"HSE06": {"Si": {"valence": 0.0, "conduction": 1.13}, "amorphous Si₄O₅N₂": {"valence": -2.43, "conduction": 3.57}}, "HISS": {"Si": {"valence": 0.0, "conduction": 1.41}, "amorphous Si₄O₅N₂": {"valence": -2.76, "conduction": 4.1}}, "TASK": {"Si": {"valence": 0.0, "conduction": 1.0}, "amorphous Si₄O₅N₂": {"valence": -2.32, "conduction": 4.3}}, "r²SCAN": {"Si": {"valence": 0.0, "conduction": 0.76}, "amorphous Si₄O₅N₂": {"valence": -2.04, "conduction": 3.0}}, "G₀W₀ from HSE06, in the bulk crystal, on HSE06's scale, with no like correction to the defect's levels": {"known_error": "G₀W₀'s edges aren't shown to be better than the hybrids'. It has no vertex terms or vibrations, its gap of Si is 1.41 eV, or 26% over the 1.12 measured at room temperature, and a start from r²SCAN made seven crystals' gaps 6 to 15% narrower.", "Si": {"valence": -0.55, "conduction": 0.86}}}, "binding_energy_eV": {"against a free O atom": {"with both in charge −1": {"HSE06": 7.71, "HISS": 7.92, "r²SCAN": 7.95}, "at the valence edge": {"HSE06": 4.99, "HISS": 4.65, "r²SCAN": 5.91}, "at mid-gap": {"HSE06": 6.11, "HISS": 6.06, "r²SCAN": 6.66}, "at the conduction edge": {"HSE06": 7.24, "HISS": 7.35, "r²SCAN": 7.35}}}, "reaction_energy_at_mid-gap_eV": {"exchanging atoms with O₂ molecules": {"HSE06": -3.4, "HISS": -3.52, "r²SCAN": -3.84}, "from H₂O, giving off H₂": {"HSE06": -0.78, "HISS": -0.77, "r²SCAN": -1.35}}, "effect on the gap of Si": {"bare, it has the charge +1 across the gap, as a fixed charge or an ionised donor; with the passivant, it has the charge −1 across the gap, as a fixed charge or an ionised acceptor": ["HSE06"], "bare, it has a deep level in the gap; with the passivant, it has the charge −1 across the gap, as a fixed charge or an ionised acceptor": ["HISS", "r²SCAN"]}, "lowest_held_charges_as_the_Fermi_level_rises_through_that_gap": {"bare": {"HSE06": ["+1"], "HISS": ["+1", "0"], "TASK": ["+1", "0"], "r²SCAN": ["+1", "0"]}, "passivated": {"HSE06": ["−1"], "HISS": ["−1"], "r²SCAN": ["−1"]}}, "charge_transition_levels_eV": {"bare": {"+1/0": {"HSE06": 1.13, "HISS": 1.29, "TASK": 0.68, "r²SCAN": 0.69}, "0/−1": {"HSE06": 1.59, "HISS": 1.98, "TASK": 1.59, "r²SCAN": 1.36}}, "passivated": "No deep level was found."}, "agreement_of_the_functionals": {"spread_of_the_binding_energy_at_mid-gap": "0.60 eV, or 10% of HSE06's binding energy", "all_give_the_reaction_with_the_elements_one_sign": true, "all_give_one_effect_on_the_gap": false}, "bare_at_mid-gap_in_HSE06": [{"charge": "+1", "net_spin_moment_mu_B": 0, "atoms": [{"atom": "Si149", "bonds_angstrom": {"O197": 1.597, "N126": 1.69, "N128": 1.751, "N131": 1.891}, "bond_angles_degrees": [86.8, 87.5, 114.0, 119.5, 120.1, 120.6], "iao_charge": 1.62, "iao_charge_in_the_clean_stack": 1.38}], "new_bonds_angstrom": {"N131–Si149": 1.89}, "largest_move_of_a_host_atom_angstrom": {"within 5 Å": 0.8, "beyond": 0.16}, "included_correction_for_periodic_images_eV": 0.1}], "passivated_in_HSE06": [{"charge": "−1", "net_spin_moment_mu_B": 0, "atoms": [{"atom": "O237", "bonds_angstrom": {"Si149": 1.579, "Si161": 1.784}, "bond_angles_degrees": [127.2], "iao_charge": -0.94}, {"atom": "Si149", "bonds_angstrom": {"O237": 1.579, "O197": 1.64, "N126": 1.737, "N128": 1.774}, "bond_angles_degrees": [103.6, 107.3, 107.4, 109.4, 112.6, 115.8], "iao_charge": 1.66, "iao_charge_in_the_clean_stack": 1.38}], "new_bonds_angstrom": {"Si149–O237": 1.58, "Si161–O237": 1.78}, "largest_move_of_a_host_atom_angstrom": {"within 5 Å": 0.49, "beyond": 0.76}, "included_correction_for_periodic_images_eV": 0.09, "near_atoms_angstrom": {"Si149": [0.41, 0.0, -0.67], "O237": [-0.41, 0.0, 0.67], "N126": [1.06, 1.61, -0.75], "O197": [-0.53, -0.21, -2.0], "N128": [1.75, -1.15, -0.48], "Si161": [0.16, 0.48, 2.29], "O196": [1.42, -0.61, 2.12], "Si175": [0.24, 2.6, 0.39], "O218": [0.48, 2.06, 1.89], "Si179": [2.26, -1.53, 1.11], "O215": [-1.36, 2.65, 0.09], "O190": [-1.4, 0.25, 2.75], "Si165": [2.65, 1.82, -1.27], "Si178": [2.94, -1.11, -1.68], "Si111": [-1.0, -0.34, -3.57], "N131": [3.03, 0.49, -2.26], "O223": [-3.36, 1.52, -1.12], "N124": [0.81, 0.56, 4.11], "N136": [2.51, -1.72, -3.21]}}], "charges_tried_and_not_held_with_the_passivant": {"r²SCAN": {"0": "a hole lay in the stack's own filled states, wholly or in part"}}, "run_times": ["r²SCAN relaxation in our DFT code, 11 runs (235 to 236 atoms): 57 to 397 s each on 16 vCPUs (AMD EPYC, Intel Xeon).", "search of the defect's forms with the learned potential PET-MAD, 3 runs (235 to 236 atoms): 239 to 468 s each on 16 vCPUs (AMD EPYC).", "r²SCAN single point with a search for lower states in our DFT code, 5 runs (235 to 236 atoms): 83 to 123 s each on 16 vCPUs (AMD EPYC, Intel Xeon).", "r²SCAN rough single points on the proposed forms in our DFT code, 3 runs (235 to 236 atoms): 69 to 124 s each on 16 vCPUs (AMD EPYC, Intel Xeon).", "HSE06 relaxation in our DFT code, 4 runs (235 to 236 atoms): 187 to 463 s each on 16 vCPUs (AMD EPYC).", "HSE06 single point with a search for lower states in our DFT code, 4 runs (235 to 236 atoms): 28 to 40 s each on one H200.", "HSE06 relaxation in our DFT code (235 atoms): 16 s on one H200.", "HISS single point with a search for lower states in our DFT code, 4 runs (235 to 236 atoms): 48 to 57 s each on one H200.", "TASK single point with a search for lower states in our DFT code, 4 runs (235 to 236 atoms): 86 to 137 s each on 16 vCPUs (AMD EPYC).", "relaxations with a learned potential, and not DFT, 2 runs (236 atoms): 6 s each on one shared H100.", "HSE06 single point with a search for lower states in our DFT code (236 atoms): 687 s on 32 vCPUs (AMD EPYC).", "HISS single point with a search for lower states in our DFT code (236 atoms): 466 s on 32 vCPUs (AMD EPYC)."]}